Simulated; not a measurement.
{"formula": "Sr2Pd4In3Sb", "space_group": "P-4m2", "property": "optical response and colour of a metal", "method": {"name": "r²SCAN", "program": "dft", "known_error": "In our tests on 21 metals, its reflectance near 633 nm missed the measured one by 4 percentage points in the median, but by 19 to 28 in copper, TiN and AuAl₂, and in an earlier test by 38 in VN."}, "notes": ["The spectrum is that of independent particles, without local fields or spin–orbit coupling. The free electrons' damping isn't calculated, but taken as 0.1 eV. The transitions between bands are smeared by 0.1 eV, and their lifetimes, which would smooth peaks and dips, are left out.", "A reflectance is a flat surface's at normal incidence, and the colour is that of its mirror reflection in daylight. They and ε are means over polarisations. The film is free-standing and has that mean ε, and the sunlight is AM1.5G. The sphere is far smaller than the wavelength, and a value for a range is a mean over photon energy.", "The lowest plasmon is taken as the first energy at which ε₁ rises through zero with an ε₂ under 2, or under 5 if that zero is sharp. The strongest peak of energy loss can lie far higher. Over 8 eV ε₁ often grazes zero, so the plasmon can be many eV wide, and another zero could have counted. Its energy hasn't been tested against measurement."], "structure": {"cell": {"a": 4.746, "c": 10.444}, "sites": [["Sr", "2g", 0, 0.5, 0.2409], ["Pd", "1a", 0, 0, 0], ["Pd", "1b", 0.5, 0.5, 0], ["Pd", "2g", 0, 0.5, 0.6257], ["In", "1c", 0.5, 0.5, 0.5], ["In", "2g", 0, 0.5, 0.8813], ["Sb", "1d", 0, 0, 0.5]], "relaxed_in": "r²SCAN", "starting_structure": "a calculated one from the Alexandria database"}, "values": {"unscreened_plasma_energy_of_free_electrons_eV": 4.24, "least_unscreened_plasma_energy_over_polarisations_eV": 2.64, "polarisation_of_plasmon_and_onset": "across c", "lowest_plasmon_eV": 10.58, "interband_onset_eV": null, "reflectance_percent": {"450 nm": 50, "550 nm": 69, "633 nm": 73, "650 nm": 74}, "permittivity_at_633_nm": {"ε1": -13, "ε2": 10}, "interband_ε2": {"0.5 eV": 83, "0.75 eV": 45, "1 eV": 36, "1.25 eV": 35, "1.5 eV": 25, "2 eV": 9.3, "3 eV": 5.0, "5 eV": 5.6}, "plasmonic_quality_−ε1/ε2_at_633_nm": 1.3, "colour_CIELAB": {"L*": 86, "a*": -2, "b*": 16, "C*": 16}, "sunlight_absorbed_by_an_opaque_piece_percent": 32, "daylight_through_a_10_nm_film_percent": 43, "width_of_hyperbolic_range_eV": 0.0, "absorption_of_a_small_sphere_in_water_um2_per_um3": {"400 to 700 nm": 35, "700 to 1350 nm": 3.9}, "mean_interband_ε2_from_800_to_2500_nm": 41}, "ground_state": {"method": "r²SCAN", "program": "dft", "energy_above_hull_meV_per_atom": 83, "magnetic_order": "none"}, "notes_on_the_results": {"notes": ["The free electrons' plasma energy is 4.24 eV (4.8 across c and 2.6 along c). The plasmon is given for light polarised across c, where the crystal conducts best. That polarisation's ε₁ first rises through zero at 3.96 eV, but with an ε₂ of 4.8 that is too damped to count as a plasmon. With such a loss a zero counts only if its width is under a fifth of its energy, and this one's width is more than that energy. The lowest zero that is sharp, or has little loss, is the plasmon at 10.58 eV.", "Up to 8 eV, the mean ε₂ of the transitions between bands has a local peak of 6.6 at 4.7 eV. For light polarised across c, the ε₂ of the transitions between bands is already over 1 at 0.3 eV, the lowest energy that is looked at, so no onset is given. A clear window, in which it stays under 1 just above the plasmon, is looked for only where the plasmon lies under 5 eV.", "At 633 nm, depending on the polarisation, it reflects 74% across c and 71% along c, a contrast of 3 points.", "Between 0.5 and 5 eV, a small sphere of it in water absorbs with its most prominent peak at 3.00 eV, where its cross-section for each volume is 59 μm² per μm³ and ε is −2.5 + 5.2i for the polarisation that absorbs most. By 5 eV that cross-section has risen further, to 77. The sphere's plasmon needs ε₁ near −3.5 and a small ε₂.", "From 3.39 eV to 3.96 eV, ε₁ is negative for one polarisation and positive for another, and that is the widest of several such stretches. But to count as hyperbolic it has to be larger in size than ε₂ in both, and no such range is 0.05 eV wide. Within that stretch it comes nearest at 3.57 eV, where ε is −0.86 + 4.7i across c and 0.88 + 4.8i along c."]}, "run_times": {"this_property": ["r²SCAN single point with independent-particle optics (10 atoms, 294 k-points, 147-point k-mesh for the optics, 172 bands, k·p interpolation between the k-points): 1.9 min on 4 vCPUs (AMD EPYC)."]}}